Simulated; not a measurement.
{"material": "AuPb2", "space_group": "I4/mcm (140)", "method": "Plane-wave PAW DFT in our DFT code, on a perfect, fully ordered crystal, which may really be disordered, or stable only at another pressure or temperature. The main method, r²SCAN, relaxed it at 0 K within its space group, and searched its primitive cell for a lower electronic or magnetic state. Its Fermi surface is in r²SCAN, PBEsol, LAK (the meta-GGA of Lebeda, Aschebrock and Kümmel), HSE06 and r²SCAN with spin–orbit coupling, all from that structure and any moments, with no further search. Spin–orbit coupling is left out unless it's named. The interpolated bands were cut into sheets at a row of energies, for a thermal mean at 295 K, and Chambers's formula was summed over the electrons' semiclassical orbits on them, without magnetic breakdown. Except in any section on phonons, the scattering isn't calculated. Every state is assumed to have either the same mean free path λ or the same relaxation time, whose size then cancels from the weak-field Hall coefficient. In r²SCAN, PBEsol, LAK and HSE06 the sheets are the program's coarser ones, since the run with the usual ones failed. The Hall tensors for assumed scattering in r²SCAN, PBEsol, LAK and HSE06, at 295 K, and any bands' parts of them, come instead from further runs, in which our own code summed the weak-field limit of Chambers's formula over the sheets' triangles, with no orbits. Those sheets were cut at the usual accuracy, though in r²SCAN, PBEsol, LAK and HSE06 without the program's optional refinement.", "definitions": "The Hall tensor R is that of E = (R B) × J, and is negative for electrons. Its mean is a third of its trace. The Hall density is 1/|eR|, from that mean, and counts the carriers only for a single round pocket. ρλ is the resistivity times an equal path, and its mean is that of the mean conductivity. The Hall mobility is the size of the mean R over the mean resistivity, so in an anisotropic metal it mixes directions. It's left out where the anisotropy is extreme, or puts it above the mobility for every choice of axes. The ballistic conductance is per area of the named plane. x lies along a, y in the plane of a and b, and z at right angles to both.", "tests": "Our tests, as shares of a Hall tensor's largest component (or of 0.5e-10 m³/C, if that is more), for assumed scattering: in the main method, finer meshes and sheets moved about 4,000 metals' tensors at 0 K by a median 0.3%, about one in 100 by over 10%, and the worst by 56%. Our own sum over the triangles stands in for the orbits where the usual sheets failed, where ρλ differs over tenfold between directions, or where the tensors at 0 and 295 K lie very far apart. In PBEsol, VASP with BoltzTraP2 repeated 131 cells of up to 8 atoms within a median 2.5% for equal paths and 5% for equal times, though a tenth were over about 20% off, and the worst 73%. The finer settings moved the mean transverse magnetoresistance at 100 T nm by a median 0.3% of itself and up to 20%, where it's over 0.001%. HSE06's k-mesh is twice as coarse as the others', and neither it nor the phonons' meshes were tested.", "lab_check": "Our Hall coefficients missed their lab check, which was fixed beforehand for equal paths. In 15 nonmagnetic compounds at room temperature, two of them silicides and none an aluminide, the main method's differed from the measured ones by a median 59%, with one sign wrong, and 5 of 14 elements' signs were wrong too. For equal times the compounds' differed by 57%, with no sign wrong. With the phonons' own scattering they differed by 39%, with no sign wrong, in the 14 that gave a value. Most of the measurements are of films or were read off figures, and three doubtful ones were left out. Other studies of three of our worst misses, which we looked for only afterwards, differ from those used by up to tenfold and lie nearer to ours, so these figures may overstate our errors up to twofold.", "series": ["The Au–Pb system: Hall coefficients", "Crystals in I4/mcm with 4 Pb and 2 X in the primitive cell: Hall coefficients", "Crystals in I4/mcm with 2 Au and 4 X in the primitive cell: Hall coefficients"], "doubts": ["Some of these results are doubtful; see the notes after them."], "with_the_phonons'_scattering": "Its phonons weren't calculated, so its stability is unchecked too.", "Hall_coefficient_at_295_K_for_assumed_scattering_1e-10_m3_C": {"r²SCAN": {"equal_mean_free_paths": {"field along a": -2.1, "field along c": 1.39, "mean": -0.94}, "equal_relaxation_times": {"field along a": -1.51, "field along c": 1.34, "mean": -0.563}}, "PBEsol": {"equal_mean_free_paths": {"field along a": -2.05, "field along c": 1.8, "mean": -0.769}, "equal_relaxation_times": {"field along a": -1.52, "field along c": 1.54, "mean": -0.502}}, "LAK": {"equal_mean_free_paths": {"field along a": -2.58, "field along c": 1.18, "mean": -1.33}, "equal_relaxation_times": {"field along a": -1.7, "field along c": 1.3, "mean": -0.697}}, "HSE06": {"equal_mean_free_paths": {"field along a": -1.75, "field along c": 1.93, "mean": -0.522}, "equal_relaxation_times": {"field along a": -1.37, "field along c": 1.42, "mean": -0.443}}, "r²SCAN with spin–orbit coupling": {"equal_mean_free_paths": {"field along a": -1.13, "field along c": 2.68, "mean": 0.144}, "equal_relaxation_times": {"field along a": -1.68, "field along c": 1.01, "mean": -0.786}}}, "its_mean_for_equal_paths": {"sign": "The methods disagree on its sign.", "range_across_methods_1e-10_m3_C": 1.47, "as_percent_of_their_mean_size": 200.0, "equal_times_give_the_opposite_sign_in": ["r²SCAN with spin–orbit coupling"]}, "from_that_mean": {"r²SCAN": {"sign": "as of electrons", "Hall_density_1e22_per_cm3": 6.64, "Hall_density_per_atom": 1.74, "Hall_mobility_for_each_nm_of_path_cm2_V_s": 0.625}, "PBEsol": {"sign": "as of electrons", "Hall_density_1e22_per_cm3": 8.12, "Hall_density_per_atom": 2.13, "Hall_mobility_for_each_nm_of_path_cm2_V_s": 0.507}, "LAK": {"sign": "as of electrons", "Hall_density_1e22_per_cm3": 4.7, "Hall_density_per_atom": 1.23, "Hall_mobility_for_each_nm_of_path_cm2_V_s": 0.89}, "HSE06": {"sign": "as of electrons", "Hall_density_1e22_per_cm3": 12.0, "Hall_density_per_atom": 3.14, "Hall_mobility_for_each_nm_of_path_cm2_V_s": 0.347}}, "by_band_in_r²SCAN_for_equal_paths": {"about": "The bands near the Fermi level, upwards in energy, but for those with next to no part. Two that a screw axis sticks together on a face of the zone count as one.", "bands": [{"percent_of_the_conductivity": 5.5, "part_of_the_mean_Hall_coefficient_1e-10_m3_C": 0.783}, {"percent_of_the_conductivity": 48.1, "part_of_the_mean_Hall_coefficient_1e-10_m3_C": 1.98}, {"percent_of_the_conductivity": 38.1, "part_of_the_mean_Hall_coefficient_1e-10_m3_C": -2.94}, {"percent_of_the_conductivity": 8.3, "part_of_the_mean_Hall_coefficient_1e-10_m3_C": -0.759}]}, "magnetoresistance": {"about": "The rise of the resistivity in a field, in % and to no finer than 0.001, for equal paths. It depends only on the field times the path. A mean is over fields and currents along x, y and z. These values have no lab check.", "transverse_mean": {"r²SCAN": {"100 T nm": 1.9, "1000 T nm": 44.0}, "PBEsol": {"100 T nm": 1.9, "1000 T nm": 44.0}, "LAK": {"100 T nm": 1.9, "1000 T nm": 45.0}, "HSE06": {"100 T nm": 2.0, "1000 T nm": 44.0}, "r²SCAN with spin–orbit coupling": {"100 T nm": 1.6, "1000 T nm": 45.0}}, "longitudinal_mean": {"r²SCAN": {"100 T nm": 1.1, "1000 T nm": 26.0}, "PBEsol": {"100 T nm": 1.1, "1000 T nm": 26.0}, "LAK": {"100 T nm": 1.1, "1000 T nm": 26.0}, "HSE06": {"100 T nm": 1.1, "1000 T nm": 25.0}, "r²SCAN with spin–orbit coupling": {"100 T nm": 0.98, "1000 T nm": 25.0}}, "in_r²SCAN_at_100_T_nm": {"field along x": {"current along x": 1.1, "current along y": 1.7, "current along z": 2.0}, "field along y": {"current along x": 1.7, "current along y": 1.1, "current along z": 2.0}, "field along z": {"current along x": 2.0, "current along y": 2.0, "current along z": 1.0}}}, "Fermi_surface": {"r²SCAN": {"rho_lambda_1e-16_ohm_m2": {"along a": 14.2, "along c": 17.0, "mean": 15.0}, "mean_speed_1e5_m_s": 10.1, "ballistic_conductance_1e15_S_m2": {"(001)": 0.466, "(100)": 0.502, "(110)": 0.523, "(101)": 0.479, "(111)": 0.497}}, "PBEsol": {"rho_lambda_1e-16_ohm_m2": {"along a": 14.4, "along c": 17.1, "mean": 15.2}, "mean_speed_1e5_m_s": 9.69, "ballistic_conductance_1e15_S_m2": {"(001)": 0.463, "(100)": 0.496, "(110)": 0.515, "(101)": 0.475, "(111)": 0.493}}, "LAK": {"rho_lambda_1e-16_ohm_m2": {"along a": 14.1, "along c": 16.9, "mean": 14.9}, "mean_speed_1e5_m_s": 9.99, "ballistic_conductance_1e15_S_m2": {"(001)": 0.469, "(100)": 0.505, "(110)": 0.526, "(101)": 0.482, "(111)": 0.501}}, "HSE06": {"rho_lambda_1e-16_ohm_m2": {"along a": 14.2, "along c": 17.2, "mean": 15.1}, "mean_speed_1e5_m_s": 11.2, "ballistic_conductance_1e15_S_m2": {"(001)": 0.462, "(100)": 0.502, "(110)": 0.521, "(101)": 0.477, "(111)": 0.497}}, "r²SCAN with spin–orbit coupling": {"rho_lambda_1e-16_ohm_m2": {"along a": 16.1, "along c": 19.7, "mean": 17.1}, "mean_speed_1e5_m_s": 8.3, "ballistic_conductance_1e15_S_m2": {"(001)": 0.396, "(100)": 0.441, "(110)": 0.456, "(101)": 0.421, "(111)": 0.438}}}, "at_0_K": {"Hall_coefficient_1e-10_m3_C": {"r²SCAN": {"equal_mean_free_paths": {"field along a": -2.21, "field along c": 1.33, "mean": -1.03}, "equal_relaxation_times": {"field along a": -1.61, "field along c": 1.29, "mean": -0.644}}}, "largest_change_of_a_component_with_finer_meshes_and_sheets_in_r²SCAN": {"equal_mean_free_paths": {"1e-10_m3_C": 0.004, "percent_of_the_largest_component": 0.2}, "equal_relaxation_times": {"1e-10_m3_C": 0.004, "percent_of_the_largest_component": 0.2}}}, "copper_calculated_likewise": {"Hall_coefficient_at_295_K_1e-10_m3_C": {"with_the_phonons'_scattering": {"r²SCAN": -0.399, "PBEsol": -0.389, "RPBE": -0.477}, "equal_mean_free_paths": {"r²SCAN": -0.357, "PBEsol": -0.358, "LAK": -0.35, "HSE06": -0.375}, "equal_relaxation_times": {"r²SCAN": -0.452, "PBEsol": -0.453, "LAK": -0.444, "HSE06": -0.472}}, "transverse_magnetoresistance_at_100_T_nm_percent": {"r²SCAN": 0.027, "PBEsol": 0.027, "LAK": 0.027, "HSE06": 0.028}}, "structure_in_r²SCAN": {"conventional_cell": {"lengths_A": [7.4055, 7.4055, 5.7404], "angles_deg": [90.0, 90.0, 90.0]}, "primitive_vectors_A": [[-3.7027, 3.7027, 2.8702], [3.7027, -3.7027, 2.8702], [3.7027, 3.7027, -2.8702]], "fractional_sites": [["Au", 0.25, 0.25, 0.0], ["Au", 0.75, 0.75, 0.0], ["Pb", 0.6603, 0.1603, 0.8206], ["Pb", 0.3397, 0.8397, 0.1794], ["Pb", 0.1603, 0.3397, 0.5], ["Pb", 0.8397, 0.6603, 0.5]]}, "notes_on_the_results": {"doubts": ["In r²SCAN its bands' parts of the mean Hall coefficient for equal paths nearly cancel, so unequal scattering could change even its sign."]}, "run_times": ["r²SCAN relaxation of the crystal, with a search for lower electronic states, in our DFT code (6 atoms): 192 s on 32 vCPUs (AMD EPYC).", "r²SCAN Fermi sheets at 295 K, with their orbits in a magnetic field, in our DFT code, in which at least one calculation stopped for want of memory: 140 s on 16 vCPUs (Intel Xeon).", "r²SCAN Fermi sheets at 295 K, with their orbits in a magnetic field, in our DFT code (6 atoms): 116 s on 16 vCPUs (Intel Xeon).", "r²SCAN Fermi sheets at 0 K, with their orbits in a magnetic field, in our DFT code, 2 runs (6 atoms): 40 to 72 s each on 16 vCPUs (AMD EPYC, Intel Xeon).", "PBEsol Fermi sheets at 295 K, with their orbits in a magnetic field, in our DFT code, in which at least one calculation stopped for want of memory: 65 s on 16 vCPUs (AMD EPYC).", "PBEsol Fermi sheets at 295 K, with their orbits in a magnetic field, in our DFT code (6 atoms): 45 s on 16 vCPUs (Intel Xeon).", "LAK Fermi sheets at 295 K, with their orbits in a magnetic field, in our DFT code, in which at least one calculation stopped for want of memory: 81 s on 16 vCPUs (AMD EPYC).", "LAK Fermi sheets at 295 K, with their orbits in a magnetic field, in our DFT code (6 atoms): 183 s on 16 vCPUs (Intel Xeon).", "HSE06 Fermi sheets at 295 K, with their orbits in a magnetic field, in our DFT code, in which at least one calculation stopped for want of memory: 89 s on 16 vCPUs (Intel Xeon).", "HSE06 Fermi sheets at 295 K, with their orbits in a magnetic field, in our DFT code (6 atoms): 54 s on 16 vCPUs (Intel Xeon).", "r²SCAN with spin–orbit coupling Fermi sheets at 295 K, with their orbits in a magnetic field, in our DFT code (6 atoms): 149 s on 16 vCPUs (Intel Xeon).", "r²SCAN Fermi sheets at 295 K, for the sum over their triangles, in our DFT code (6 atoms): 48 s on 16 vCPUs (AMD EPYC).", "PBEsol Fermi sheets at 295 K, for the sum over their triangles, in our DFT code (6 atoms): 51 s on 16 vCPUs (Intel Xeon).", "LAK Fermi sheets at 295 K, for the sum over their triangles, in our DFT code (6 atoms): 22 s on 16 vCPUs (AMD EPYC).", "HSE06 Fermi sheets at 295 K, for the sum over their triangles, in our DFT code (6 atoms): 37 s on 16 vCPUs (AMD EPYC)."]}